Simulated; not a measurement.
{"formula": "CaTa2O(P4O13)(P2O7)", "space_group": "C2/m", "property": "point defect", "of": {"defect": "Cr on Ta's site", "site": ["Ta", "4i", 0.2867, 0, 0.3209]}, "method": {"name": "r²SCAN supercell at one k-point, searched from several starting structures in PBEsol, corrected for its size, and set against HSE06's band edges", "program": "VASP 6.6.1, with our DFT code for the band edges and the permittivity, and pydefect 0.10.1 for the correction", "known_error": "Twenty-nine levels of Ti to Cu, nearly all in tetrahedral semiconductors, were 0.2 eV from measured ones on average, but both in gaps of over 3.5 eV were 0.8 too high; formation energies were 0.5 eV off for Schottky and Frenkel pairs, nearly all in halides, and a like calculation of neutral oxygen vacancies was 0.8 eV off."}, "notes": ["The band edges are HSE06's, by our DFT code, 4.8 eV apart. Aligned by the mean electrostatic potential, HSE06's valence-band top lies 0.81 eV below r²SCAN's, and its conduction-band bottom 0.31 eV above r²SCAN's, whose gap is 3.70 eV with the supercell's settings. These values leave out spin–orbit coupling, which narrows the ground state's gap by 0.04 eV. Unless it is said below, a deep level stays put while those edges move, so its depth changes by that edge's shift.", "Only the nearest neighbours are listed, so longer bonds may be left out.", "The remaining notes are on the crystal's structure and ground state.", "In a wide-gap oxide of Ti, V, Nb, Ta, Mo or W, the gap in r²SCAN is typically 0 to 15% below the measured edge of absorption, by our tests."], "caution": "Some of these results are doubtful; see the notes after them.", "values": {"stable_charges": null, "transition_levels": null, "formation_energy_with_fermi_level_at_valence_band_top_eV": null, "formation_energy_with_fermi_level_in_mid_gap_eV": null}, "structure": {"cell": {"a": 13.312, "b": 10.642, "c": 12.413, "beta": 96.08}, "sites": [["Ca", "4i", 0.2248, 0, 0.6334], ["Ta", "4g", 0, 0.2444, 0], ["Ta", "4i", 0.2867, 0, 0.3209], ["P", "4i", 0.1403, 0, 0.9088], ["P", "4i", 0.3434, 0, 0.043], ["P", "8j", 0.0597, 0.2644, 0.6027], ["P", "8j", 0.1108, 0.2399, 0.267], ["O", "4h", 0, 0.3321, 0.5], ["O", "4i", 0.1265, 0, 0.7896], ["O", "4i", 0.2595, 0, 0.9428], ["O", "4i", 0.2779, 0, 0.4601], ["O", "4i", 0.2974, 0, 0.1463], ["O", "8j", 0.0245, 0.1956, 0.3385], ["O", "8j", 0.0573, 0.2386, 0.1497], ["O", "8j", 0.0943, 0.3815, 0.9722], ["O", "8j", 0.0988, 0.1161, 0.9647], ["O", "8j", 0.1014, 0.3701, 0.6764], ["O", "8j", 0.1306, 0.1702, 0.5689], ["O", "8j", 0.1518, 0.364, 0.2991], ["O", "8j", 0.185, 0.1312, 0.2774]], "relaxed_in": "r²SCAN", "starting_structure": "a guess, made by putting other elements into another crystal's structure, and relaxing or resizing it with learned potentials"}, "ground_state": {"method": "r²SCAN", "program": "our DFT code", "energy_above_hull_meV_per_atom": 0, "magnetic_order": "none"}, "notes_on_the_results": {"notes": ["Charges from +1 to −3 were calculated, in a supercell of 120 atoms whose images lie 10.6 Å apart. There, at one mean-value k-point, away from Γ, VASP relaxed 30 defect structures with PBEsol, and then, with r²SCAN, the best at each charge that the defect held. A relaxation stops, often at its first step in the second functional, once it is predicted to gain under 4 meV more in the first or 8 meV in the second, and that gain is counted. One that runs out of steps may have up to 50 meV left. The size correction (after Kumagai and Oba) uses a static permittivity of 6.7 to 7.9 by axis. Of two sites it is on the one that is lowest at a charge of +1, by 1.76 eV in PBEsol. Its other charges were started only there, and on another site its levels may differ.", "The defect's levels aren't settled, since at a charge of −2 and −3 a run didn't finish or didn't settle.", "The study goes on without counting those runs of the defect, so none of the numbers below is settled. That leaves no calculated state at a charge of −2 and −3, though one there may be stable. It may lie far lower, so any formation energy below may be far too high, and any charge beyond those that were calculated is a guess. As the Fermi level rises through the gap, the defect's charge goes from +1 to 0, then −1. (+1/0) lies 0.83 eV above the valence-band top and 3.98 eV below the conduction-band bottom. (0/−1) lies 2.92 eV above the valence-band top and 1.90 eV below the conduction-band bottom. A missing state could only deepen the donor level.", "At a charge of +1, it has 5 O at 1.56 to 1.90 Å, where Ta had 5 O at 1.74 to 2.03 Å. At a charge of 0, with one unpaired electron and 75% of the atoms' spin on one Cr, it has 5 O at 1.56 to 1.94 Å, where Ta had 5 O at 1.74 to 2.03 Å. At a charge of −1, with two unpaired electrons and 91% of the atoms' spin on one Cr, it has 5 O at 1.65 to 1.98 Å, where Ta had 5 O at 1.74 to 2.03 Å.", "Formation energy, not settled: 2.53 eV with the Fermi level in mid-gap (1.70 eV at the valence-band top and 0.64 eV at the conduction-band bottom), under the conditions of growth that favour the defect most, with chemical potentials, counted from the elements at 0 K, of −6.91 eV for Cr and −9.38 eV for Ta, in equilibrium with O₂ gas at 1000 K and 1 bar, solid CaP₄O₁₁ from the Materials Project, solid CaP₂O₆ and solid CrTa₃(PO₄)₆ (structure by analogy).", "At a charge of −1 the defect can capture a hole from the valence-band top, which frees 2.92 eV. Its luminescence isn't settled, since its levels aren't, so these numbers are only for information. The atoms then move, by 2.8 amu^½ Å in mass-weighted distance, and give 1.02 eV to phonons, so the emission peaks at 1.90 eV. Of that relaxation, 0.36 eV is the correction for the cell's size, mostly for the ions' polarisation beyond it. The motion and its forces are only those within the cell. By the forces that set off that motion, the phonons' mean energy is 101 meV, and so the Huang–Rhys factor is 10. That makes the band 0.76 eV wide at half its height in the cold, and 0.77 eV at 300 K. The two states' parabolas cross 0.88 eV up, which is the classical barrier to capture without light. Any error in HSE06's gap passes into these energies.", "At a charge of −1 and −3 at least one starting structure didn't settle, or rearranged the whole cell, and is left out. Where Cr has a partly filled d or f shell, its levels are less sure, since r²SCAN misplaces such a shell. The spin isn't settled, since with two unpaired electrons the charge of +1 lies only about 0.12 eV higher than with none."]}, "run_times": {"this_property": ["Our DFT code, r²SCAN single point (60 atoms, 16 k-points): 8 s on 16 vCPUs (AMD EPYC).", "Our DFT code, HSE06 single point with band energies (60 atoms, 9 k-points, bands at 1 k-point): 4.2 min on 32 vCPUs (Intel Xeon).", "Our DFT code, r²SCAN single point with band energies (60 atoms, 30 k-points, bands at 4 k-points): 17 s on 16 vCPUs (AMD EPYC).", "Our DFT code, r²SCAN DFPT Γ-point phonons, permittivity and Born charges with their ground state (60 atoms, 16 k-points, further k-points of its own for the field's response): 7.6 min on 16 vCPUs (Intel Xeon).", "pydefect, finite-size charge corrections, 26 runs: 2 to 4 s each on 4 vCPUs, summing to 67 s.", "Its runs, timed or not, include those on the perfect crystal, and any on an element, but not those behind its hull of competing phases."]}}